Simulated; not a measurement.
{"material": "amorphous SiO₂/largely crystalline HfO₂ with an oxide layer of 75% Ce and 25% Sr", "family": "dipole layers between amorphous silica and largely crystalline hafnia", "design": {"dopant": "Sr", "codopant": "Ce", "share": 75}, "added_cations_1e14_per_cm2": {"Ce": 5.44, "Sr": 1.81}, "method": "Learned potentials made this structure. NEP89 quenched the two films, and PET-MAD relaxed them, and then, with every mass set to 25 u, melted the middle of the stack at 5000 K, held it at 3200 K for 4.5 ps, cooled it to 1400 K in 9 ps and then to 100 K, and relaxed it. r²SCAN at 500 eV (PAW, Γ point, dipole correction) then relaxed it for up to 12 steps, towards 0.12 eV/Å. Atoms tagged 0 stayed where the potentials put them, and those tagged 2 moved as one body. The undoped stacks' and crystalline oxides' values were calculated beforehand in the DFT code, with the same PAW files. A threshold shift is the vacuum step of a blank, which is the same stack with a layer of HfO₂, less this stack's.", "check_against_measurements": "This method missed its check: for six elements, differences between mean shifts were 0.32 V off, where 0.25 was allowed and predicting no change gives 0.44. That supports a large change's direction, and not its size. The other quantities are unchecked. No measured shift was compared for Ce. Measured with Sr alone, in other stacks: the most negative of five caps of unknown dose (Kirsch et al., Applied Physics Letters, 2008), whose shifts were 0.25 to 0.6 V in size (Sivasubramani et al., VLSI Symposium 2007).", "limits": "There is no silicon channel, gate metal or fixed charge, and the layer was put at the interface by hand. The potentials have no explicit long-range electrostatics. PET-MAD's energies favour large dipoles more than r²SCAN's do, so it probably exaggerates differences between layers. The slab's free faces can set its gap. The melt's height is fixed by an assumed volume for each oxide, which the added thickness mostly repeats.", "note": "This is one small glass. Its step scatters from glass to glass by 0.6 to 1.2 V, depending on the layer, so only the mean of many is a prediction. A state's shares are as the DFT code divides it among the atoms, and another division would give other shares.", "zero_of_the_shifts": "The blank only adds HfO₂ to HfO₂, which should shift nothing, yet its vacuum step lies 0.26 ± 0.05 V from that of the stack with no layer, for an unknown cause. So the zero of these shifts is unsure by about that much, and those from the blank were mostly more negative than the measured ones.", "threshold_shift_of_all_cells_V": {"mean": -0.599, "standard_error": 0.063, "cells": 122, "mean_from_the_stack_with_no_layer": -0.347}, "r2SCAN": {"vacuum_step_hafnia_less_silica_eV": -0.834, "slab_gap_eV": 1.297, "highest_filled_state_shares": {"O": 0.95, "Si": 0.03, "Hf": 0.01, "Sr": 0.01, "Ce": 0.0}, "lowest_empty_state_shares": {"O": 0.04, "Si": 0.0, "Hf": 0.0, "Sr": 0.0, "Ce": 0.96}, "threshold_shift_V": -0.755, "largest_force_left_eV_per_angstrom": 0.089, "dopants": {"Ce": {"effective_coordination_number": 4.67, "oxygen_bond_angstrom": 2.21, "share_of_its_oxygens_on_Si": 0.37, "share_of_its_oxygens_on_Hf": 0.7}, "Sr": {"effective_coordination_number": 3.58, "oxygen_bond_angstrom": 2.494, "share_of_its_oxygens_on_Si": 0.75, "share_of_its_oxygens_on_Hf": 0.25}}, "Si_O_Si_bridges": 42, "oxygens_on_one_Si": 12, "O_O_bonds": 0}, "structure_from_the_learned_potentials": {"cell_angstrom": [10.5, 10.5, 29.0], "elements": "O Si O O Si O O O O O O O Si Si O O Si Si O O Si O O O O O O Si Si O Si Si O Si Si Si O Si O O O Si Si O O O O O Si Si O O Si Si O O O O O O Si O O O O Si O O O O Si O O O O Hf O O Hf O O O O O O O Hf O O O O O O Hf O O O O Hf O O O Hf Hf O O Hf Hf O O O O O O O O Hf O Hf O Hf Hf O Hf O Hf O Hf O Hf Hf O Hf O O Hf O Hf Hf O O Hf O Hf O Sr O Ce O Ce O O O O O O O O Sr Ce Ce O Ce Ce O O", "tags": "1110101000100111000001001001111110110001010111110001001000010100101100101222221122111122212121221122121111222111111212221222212121112121222112111111111111111111111111", "positions_angstrom": [[0.313, 6.8, 11.126], [1.898, 6.585, 10.744], [8.082, 1.204, 9.31], [10.174, 3.996, 5.09], [5.35, 3.082, 10.925], [6.128, 1.006, 5.568], [5.71, 1.711, 10.073], [4.032, 7.667, 8.191], [0.287, 7.834, 7.406], [8.171, 8.088, 7.755], [6.95, 7.806, 13.777], [9.475, 1.37, 5.481], [5.433, 10.312, 6.462], [2.854, 4.013, 9.259], [9.936, 8.789, 9.748], [10.316, 1.321, 10.42], [9.619, 8.668, 8.156], [2.504, 10.096, 6.724], [2.319, 4.42, 5.468], [2.261, 8.677, 5.922], [0.765, 8.012, 5.861], [6.982, 6.919, 9.844], [1.303, 0.606, 6.351], [10.314, 9.224, 5.251], [8.69, 8.212, 11.888], [5.412, 8.695, 6.145], [7.575, 3.194, 5.392], [4.076, 6.743, 12.696], [1.057, 9.992, 13.79], [2.093, 5.374, 9.715], [8.182, 7.151, 13.015], [8.697, 1.331, 10.812], [10.094, 3.971, 9.69], [4.936, 7.294, 6.887], [6.46, 5.85, 10.952], [0.605, 2.725, 10.261], [6.409, 2.52, 7.694], [6.594, 1.3, 8.755], [6.242, 6.45, 7.334], [1.812, 2.751, 9.19], [8.523, 5.543, 8.314], [10.207, 8.363, 11.302], [10.264, 0.127, 6.135], [7.946, 0.256, 11.76], [1.003, 3.335, 11.704], [1.1, 4.045, 20.006], [7.603, 5.835, 12.126], [9.528, 6.495, 13.598], [9.132, 2.937, 5.798], [0.816, 5.0, 5.722], [6.099, 10.469, 7.945], [2.367, 7.987, 10.144], [6.217, 2.586, 6.069], [9.75, 4.507, 8.188], [4.155, 8.296, 13.118], [9.269, 3.171, 7.402], [0.504, 5.069, 7.32], [4.152, 6.164, 6.011], [0.719, 6.55, 5.158], [4.576, 9.4, 10.213], [3.755, 4.588, 6.241], [3.909, 3.625, 10.387], [2.544, 9.824, 8.316], [3.454, 4.271, 7.805], [0.648, 9.215, 12.31], [7.463, 6.754, 8.327], [6.326, 4.345, 10.432], [8.546, 2.708, 11.687], [3.888, 0.28, 6.321], [4.923, 3.544, 5.743], [3.446, 8.79, 9.238], [9.679, 10.195, 7.598], [1.069, 0.598, 20.054], [2.426, 2.357, 21.89], [10.2, 2.349, 22.085], [3.83, 7.598, 22.38], [2.458, 0.6, 23.841], [7.71, 0.601, 23.841], [9.759, 7.58, 18.364], [2.47, 0.375, 13.688], [10.194, 5.845, 22.089], [7.704, 4.1, 23.856], [3.602, 0.584, 20.18], [6.305, 4.123, 19.752], [4.918, 4.286, 15.968], [8.651, 9.331, 18.183], [9.077, 4.096, 22.38], [2.454, 4.097, 23.851], [0.019, 0.594, 23.9], [3.354, 7.592, 20.2], [2.417, 5.843, 21.893], [8.781, 2.425, 18.305], [7.667, 5.843, 21.895], [10.077, 4.073, 18.639], [7.677, 2.359, 21.895], [10.2, 9.344, 22.081], [4.44, 0.388, 16.186], [3.378, 6.027, 18.084], [1.168, 2.348, 23.472], [7.707, 7.596, 23.846], [6.015, 6.142, 17.864], [5.265, 7.603, 23.91], [9.752, 5.471, 15.458], [3.852, 9.738, 14.728], [3.452, 9.336, 18.231], [8.77, 4.127, 20.296], [3.83, 4.1, 22.38], [6.419, 2.351, 23.477], [4.946, 9.348, 22.088], [10.257, 0.224, 14.343], [8.769, 0.572, 20.223], [10.4, 4.216, 16.734], [10.165, 7.263, 16.404], [3.598, 4.082, 20.172], [5.989, 9.296, 18.127], [0.015, 7.597, 23.905], [4.822, 0.564, 18.183], [5.27, 0.6, 23.903], [9.082, 7.594, 22.377], [5.263, 4.1, 23.909], [7.32, 9.374, 19.748], [3.836, 0.601, 22.376], [2.455, 7.596, 23.848], [6.414, 5.849, 23.48], [4.951, 2.352, 22.087], [7.359, 2.326, 19.72], [4.943, 5.851, 22.094], [2.285, 9.483, 19.819], [2.424, 9.347, 21.892], [7.361, 5.848, 19.757], [2.343, 5.691, 19.812], [4.516, 5.694, 13.806], [1.166, 9.344, 23.472], [0.786, 8.955, 18.544], [7.676, 9.347, 21.893], [2.236, 2.313, 19.743], [0.012, 4.095, 23.906], [9.087, 0.596, 22.375], [6.417, 9.348, 23.474], [6.251, 0.594, 19.899], [0.821, 2.299, 18.243], [1.163, 5.844, 23.476], [0.761, 6.234, 18.742], [4.766, 7.705, 18.467], [8.71, 5.769, 18.285], [3.622, 3.375, 14.012], [4.258, 7.858, 16.062], [10.081, 0.6, 18.405], [1.456, 5.76, 15.113], [1.954, 7.187, 16.343], [8.785, 7.597, 20.223], [9.554, 3.81, 14.082], [7.727, 5.512, 15.473], [3.498, 2.227, 18.168], [5.319, 2.86, 12.481], [5.476, 10.471, 13.581], [5.139, 6.631, 11.444], [6.176, 7.578, 19.998], [8.28, 1.538, 13.966], [4.858, 3.997, 18.014], [5.954, 9.473, 11.947], [1.806, 8.882, 14.853], [5.889, 6.287, 15.494], [9.733, 4.51, 12.231], [2.635, 6.251, 12.138], [6.121, 2.184, 17.976]]}, "structure_after_r2SCAN": {"cell_angstrom": [10.5, 10.5, 29.0], "elements": "O Si O O Si O O O O O O O Si Si O O Si Si O O Si O O O O O O Si Si O Si Si O Si Si Si O Si O O O Si Si O O O O O Si Si O O Si Si O O O O O O Si O O O O Si O O O O Si O O O O Hf O O Hf O O O O O O O Hf O O O O O O Hf O O O O Hf O O O Hf Hf O O Hf Hf O O O O O O O O Hf O Hf O Hf Hf O Hf O Hf O Hf O Hf Hf O Hf O O Hf O Hf Hf O O Hf O Hf O Sr O Ce O Ce O O O O O O O O Sr Ce Ce O Ce Ce O O", "tags": "1110101000100111000001001001111110110001010111110001001000010100101100101222221122111122212121221122121111222111111212221222212121112121222112111111111111111111111111", "positions_angstrom": [[0.156, 6.731, 11.037], [1.756, 6.546, 10.67], [8.071, 1.187, 9.313], [10.174, 3.996, 5.09], [5.28, 3.007, 10.879], [6.128, 1.006, 5.568], [5.634, 1.658, 10.018], [4.032, 7.667, 8.191], [0.287, 7.834, 7.406], [8.171, 8.088, 7.755], [6.697, 7.756, 13.654], [9.475, 1.37, 5.481], [5.433, 10.312, 6.462], [2.801, 3.976, 9.236], [9.844, 8.788, 9.748], [10.277, 1.288, 10.454], [9.619, 8.668, 8.156], [2.504, 10.096, 6.724], [2.319, 4.42, 5.468], [2.261, 8.677, 5.922], [0.765, 8.012, 5.861], [6.897, 6.854, 9.826], [1.303, 0.606, 6.351], [10.314, 9.224, 5.251], [8.508, 8.089, 11.834], [5.412, 8.695, 6.145], [7.575, 3.194, 5.392], [3.914, 6.544, 12.625], [0.8, 9.93, 13.712], [2.01, 5.327, 9.667], [7.945, 7.055, 12.971], [8.654, 1.288, 10.824], [10.066, 3.949, 9.692], [4.936, 7.294, 6.887], [6.323, 5.759, 10.878], [0.563, 2.691, 10.267], [6.409, 2.52, 7.694], [6.594, 1.3, 8.755], [6.242, 6.45, 7.334], [1.752, 2.717, 9.169], [8.523, 5.543, 8.314], [10.022, 8.275, 11.272], [10.264, 0.127, 6.135], [7.858, 0.233, 11.761], [0.957, 3.304, 11.714], [0.245, 3.673, 19.973], [7.425, 5.724, 12.084], [9.263, 6.4, 13.612], [9.132, 2.937, 5.798], [0.816, 5.0, 5.722], [6.099, 10.469, 7.945], [2.249, 7.936, 10.069], [6.217, 2.586, 6.069], [9.75, 4.507, 8.188], [4.018, 8.07, 13.133], [9.269, 3.171, 7.402], [0.504, 5.069, 7.32], [4.152, 6.164, 6.011], [0.719, 6.55, 5.158], [4.47, 9.323, 10.289], [3.755, 4.588, 6.241], [3.815, 3.566, 10.408], [2.544, 9.824, 8.316], [3.454, 4.271, 7.805], [0.449, 9.12, 12.271], [7.463, 6.754, 8.327], [6.236, 4.257, 10.338], [8.489, 2.703, 11.635], [3.888, 0.28, 6.321], [4.923, 3.544, 5.743], [3.384, 8.749, 9.239], [9.679, 10.195, 7.598], [0.225, 0.212, 20.079], [1.524, 1.962, 21.911], [9.298, 1.954, 22.105], [2.928, 7.203, 22.401], [1.556, 0.205, 23.862], [6.808, 0.206, 23.862], [8.935, 7.206, 18.394], [2.25, 0.227, 13.611], [9.292, 5.45, 22.11], [6.802, 3.704, 23.876], [2.746, 0.162, 20.166], [5.428, 3.768, 19.741], [4.333, 3.998, 15.932], [7.794, 8.941, 18.213], [8.175, 3.701, 22.401], [1.552, 3.702, 23.871], [-0.882, 0.199, 23.92], [2.52, 7.218, 20.234], [1.516, 5.448, 21.914], [7.91, 2.06, 18.315], [6.766, 5.448, 21.915], [9.212, 3.663, 18.63], [6.775, 1.964, 21.915], [9.299, 8.948, 22.102], [3.855, 0.028, 16.249], [2.571, 5.696, 18.097], [0.266, 1.953, 23.493], [6.805, 7.201, 23.866], [5.242, 5.775, 17.896], [4.364, 7.208, 23.931], [9.292, 5.276, 15.46], [3.488, 9.449, 14.709], [2.57, 8.866, 18.176], [7.891, 3.746, 20.304], [2.928, 3.705, 22.4], [5.517, 1.956, 23.498], [4.045, 8.953, 22.109], [10.032, 0.232, 14.206], [7.9, 0.184, 20.247], [9.681, 3.947, 16.776], [9.511, 7.045, 16.458], [2.734, 3.676, 20.173], [5.138, 8.921, 18.219], [-0.886, 7.202, 23.926], [4.003, 0.205, 18.266], [4.368, 0.205, 23.923], [8.18, 7.199, 22.398], [4.361, 3.704, 23.93], [6.484, 8.993, 19.794], [2.934, 0.206, 22.397], [1.553, 7.201, 23.868], [5.512, 5.454, 23.501], [4.049, 1.957, 22.108], [6.492, 1.977, 19.746], [4.042, 5.456, 22.114], [1.441, 9.086, 19.83], [1.523, 8.952, 21.912], [6.536, 5.464, 19.774], [1.511, 5.319, 19.836], [4.278, 5.407, 13.678], [0.265, 8.949, 23.493], [-0.062, 8.637, 18.549], [6.775, 8.952, 21.914], [1.37, 1.937, 19.743], [-0.889, 3.7, 23.927], [8.185, 0.201, 22.396], [5.515, 8.953, 23.495], [5.397, 0.23, 19.941], [-0.049, 1.902, 18.256], [0.261, 5.448, 23.497], [-0.078, 5.986, 18.939], [3.983, 7.305, 18.539], [7.895, 5.408, 18.29], [3.371, 2.979, 13.77], [3.675, 7.544, 16.018], [9.227, 0.192, 18.466], [0.922, 5.653, 15.281], [1.35, 7.183, 16.428], [7.919, 7.227, 20.245], [9.414, 3.729, 13.999], [7.257, 5.277, 15.292], [2.645, 1.841, 18.17], [5.289, 2.721, 12.426], [5.149, 10.338, 13.642], [4.95, 6.457, 11.351], [5.328, 7.177, 20.066], [8.139, 1.579, 13.898], [3.992, 3.637, 17.998], [5.81, 9.399, 12.051], [1.415, 8.79, 14.803], [5.355, 5.931, 15.559], [9.647, 4.508, 12.192], [2.424, 6.203, 12.091], [5.248, 1.831, 18.039]]}, "run_times": ["melt and quench of 2 cells with the learned potential PET-MAD, 64 runs (166 atoms): 2,033 to 5,588 s each on 4 vCPUs (AMD EPYC, Intel Xeon).", "r²SCAN relaxation, 128 runs (166 atoms): 487 to 14,001 s each on 16 vCPUs (AMD EPYC, Intel Xeon).", "HSE06 single point, 4 runs (166 atoms): 531 to 1,068 s each on 16 vCPUs (AMD EPYC, Intel Xeon)."]}